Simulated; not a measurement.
{"formula": "SnSe2", "space_group": "P-3m1", "property": "orbital make-up of the electronic states", "method": {"name": "r²SCAN+rVV10, with Löwdin's projections of the states", "program": "our DFT code", "known_error": "In our tests on 61 crystals, our DFT code and VASP agreed within 0.05 eV on a centre and 1 point on a share nine times in ten, but another choice of orbitals often changes a share by 10 to 60% of itself, and typically moves a centre by 0.1 eV, or by 0.3 for an early metal's d and 0.7 for a metal's p."}, "notes": ["Our DFT code projects the states on free atoms' orbitals, made orthogonal by Löwdin's method, and our own script averages over energy, so counts and shares are approximate.", "A shell's centre is the mean energy of the middle 80% of its filled states, over all its element's atoms, and its marks are the means around their 10% and 90% points. Its count includes its share of the bonds, so a formally empty shell has one too.", "Energies are from the valence-band top, and states are counted down to −17 eV. A shell may have gaps between its marks, so its centre is a mean and needn't be a level. Weight in a distant band can pull a mark far out, and the centre too.", "The shares of the highest filled and the lowest empty state are means over any states that are degenerate with them. Those within 0.3 eV can differ, since a flatter band nearby can outweigh that state.", "The rest of the states lies in shells that aren't named, such as most elements' outer s, or in no orbital, as between the atoms.", "These states are calculated without spin–orbit coupling, which would split Se 4p and Sn 5p."], "caution": "The crystal's structure or ground state is in some doubt; see the notes after the results.", "structure": {"cell": {"a": 3.825, "c": 6.233}, "sites": [["Sn", "1a", 0, 0, 0], ["Se", "2d", "1/3", "2/3", 0.2529]], "relaxed_in": "r²SCAN+rVV10", "starting_structure": "a measured one from the Crystallography Open Database"}, "values": {"filled_shells": {"Sn 5s": {"electrons_per_atom": 1.3, "centre_eV": -7.39, "lower_mark_eV": -13.2, "upper_mark_eV": -5.4}, "Sn 5p": {"electrons_per_atom": 2.1, "centre_eV": null, "lower_mark_eV": null, "upper_mark_eV": -1.6}, "Se 4p": {"electrons_per_atom": 4.4, "centre_eV": -1.97, "lower_mark_eV": -5.3, "upper_mark_eV": -0.4}}, "shares_within_0.3_eV_of_the_valence_band_top_percent": {"Se 4p": 97, "Sn 5p": 1, "the rest": 2}, "shares_within_0.3_eV_of_the_conduction_band_bottom_percent": {"Se 4p": 56, "Sn 5s": 35, "Sn 5p": 2, "the rest": 6}, "shares_of_the_highest_filled_state_percent": {"Se 4p": 97, "Sn 5p": 1, "the rest": 2}, "shares_of_the_lowest_empty_state_percent": {"Se 4p": 56, "Sn 5s": 37, "Sn 5p": 1, "the rest": 7}}, "ground_state": {"method": "r²SCAN+rVV10", "program": "our DFT code", "energy_above_hull_meV_per_atom": 0, "magnetic_order": "none"}, "notes_on_the_results": {"notes": ["Part of Sn 5p lies far down, among the s bands, which pull its lower mark down to −12.8 eV, and can pull its centre too, which comes out at −5.01 eV, so neither is given as a value.", "The remaining notes are on the crystal's structure and ground state.", "At its size, the gap in r²SCAN+rVV10 is typically 20 to 40% too narrow, by our tests, and can be under half the real one."]}, "run_times": {"this_property": ["Our DFT code, r²SCAN+rVV10 single point with density of states (3 atoms, 405 k-points, 2,601-point k-mesh for the density of states): 7 s on 4 vCPUs (AMD EPYC)."]}}